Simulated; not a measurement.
{"formula": "TiHSeCl", "space_group": "R3m", "property": "electric field gradients and quadrupole couplings", "method": {"name": "r²SCAN+rVV10", "program": "dft", "known_error": "In our tests on 74 crystals, 83 quadrupole couplings of various elements lay typically 10% from the measured ones, and within 25% four times in five, though small ones can be far off."}, "notes": ["The gradients are for atoms at rest. Vzz is the tensor's principal value of largest size. A coupling is the size of eQVzz/h, for the isotope's tabulated quadrupole moment Q (Stone, IAEA, INDC(NDS)-0833, 2021).", "Our tests had no ²H.", "The remaining notes are on the crystal's structure and ground state.", "The gap in r²SCAN+rVV10 is typically 20 to 30% too narrow, by our tests."], "structure": {"cell": {"a": 3.324, "c": 19.735}, "sites": [["Ti", "3a", 0, 0, 0], ["H", "3a", 0, 0, 0.3321], ["Se", "3a", 0, 0, 0.5804], ["Cl", "3a", 0, 0, 0.7516]], "relaxed_in": "r²SCAN+rVV10", "starting_structure": "a calculated one from the Alexandria database"}, "values": {"sites": {"Ti": {"Vzz_1e21_V_per_m2": 0.73, "asymmetry": 0.0, "isotope": "49Ti", "quadrupole_coupling_size_MHz": 4.35, "highest_NQR_line_MHz": 0.932}, "H": {"Vzz_1e21_V_per_m2": -0.67, "asymmetry": 0.0, "isotope": "2H", "quadrupole_coupling_size_MHz": 0.047, "highest_NQR_line_MHz": 0.035}, "Se": {"Vzz_1e21_V_per_m2": -6.22, "asymmetry": 0.0}, "Cl": {"Vzz_1e21_V_per_m2": 2.51, "asymmetry": 0.0, "Vzz_axis": "along c", "isotope": "35Cl", "quadrupole_coupling_size_MHz": 4.95, "highest_NQR_line_MHz": 2.48}}}, "ground_state": {"method": "r²SCAN+rVV10", "program": "dft", "energy_above_hull_meV_per_atom": 21, "magnetic_order": "none"}, "notes_on_the_results": {"notes": ["By Löwdin's projections, Cl's p orbital along the axis of Vzz holds 1.77 electrons, and the two across it 1.79 each on average. These counts move charge from anions to cations, so they compare only between sites with like neighbours, and to about 0.03 electron. In our tests an imbalance of under 0.2 electron followed the gradient poorly."]}, "run_times": {"this_property": ["r²SCAN+rVV10 single point with electric field gradients (4 atoms, 722 k-points): 10 s on 4 vCPUs (Intel Xeon).", "r²SCAN+rVV10 single point (4 atoms, 722 k-points): 12 s on 4 vCPUs (Intel Xeon).", "Together these used 88 vCPU-seconds."]}}